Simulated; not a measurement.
{"material": "amorphous SiO₂/largely crystalline HfO₂ with an oxide layer of 75% Al and 25% Zr", "family": "dipole layers between amorphous silica and largely crystalline hafnia", "design": {"dopant": "Al", "codopant": "Zr", "share": 25}, "added_cations_1e14_per_cm2": {"Al": 5.44, "Zr": 1.81}, "method": "Learned potentials made this structure. NEP89 quenched the two films, and PET-MAD relaxed them, and then, with every mass set to 25 u, melted the middle of the stack at 5000 K, held it at 3200 K for 4.5 ps, cooled it to 1400 K in 9 ps and then to 100 K, and relaxed it. r²SCAN at 500 eV (PAW, Γ point, dipole correction) then relaxed it for up to 12 steps, towards 0.12 eV/Å. Atoms tagged 0 stayed where the potentials put them, and those tagged 2 moved as one body. The undoped stacks' and crystalline oxides' values were calculated beforehand in the DFT code, with the same PAW files. A threshold shift is the vacuum step of a blank, which is the same stack with a layer of HfO₂, less this stack's.", "check_against_measurements": "This method missed its check: for six elements, differences between mean shifts were 0.32 V off, where 0.25 was allowed and predicting no change gives 0.44. That supports a large change's direction, and not its size. The other quantities are unchecked. Measured with Al alone, in other stacks: +40 mV for each 10¹⁴/cm² (Suarez-Segovia et al., IEEE Electron Device Letters), and +0.12 V for 0.56 nm of its oxide (Zheng et al., IEEE Transactions on Electron Devices, 2022). No measured shift was compared for Zr.", "limits": "There is no silicon channel, gate metal or fixed charge, and the layer was put at the interface by hand. The potentials have no explicit long-range electrostatics. PET-MAD's energies favour large dipoles more than r²SCAN's do, so it probably exaggerates differences between layers. The slab's free faces can set its gap. The melt's height is fixed by an assumed volume for each oxide, which the added thickness mostly repeats.", "note": "This is one small glass. Its step scatters from glass to glass by 0.6 to 1.2 V, depending on the layer, so only the mean of many is a prediction. A state's shares are as the DFT code divides it among the atoms, and another division would give other shares.", "zero_of_the_shifts": "The blank only adds HfO₂ to HfO₂, which should shift nothing, yet its vacuum step lies 0.26 ± 0.05 V from that of the stack with no layer, for an unknown cause. So the zero of these shifts is unsure by about that much, and those from the blank were mostly more negative than the measured ones.", "threshold_shift_of_all_cells_V": {"mean": 0.137, "standard_error": 0.077, "cells": 126, "mean_from_the_stack_with_no_layer": 0.397}, "r2SCAN": {"vacuum_step_hafnia_less_silica_eV": -1.028, "slab_gap_eV": 4.387, "highest_filled_state_shares": {"O": 0.95, "Si": 0.0, "Hf": 0.05, "Al": 0.0, "Zr": 0.0}, "lowest_empty_state_shares": {"O": 0.44, "Si": 0.02, "Hf": 0.21, "Al": 0.04, "Zr": 0.29}, "threshold_shift_V": 0.144, "largest_force_left_eV_per_angstrom": 0.118, "dopants": {"Al": {"effective_coordination_number": 4.27, "oxygen_bond_angstrom": 1.793, "share_of_its_oxygens_on_Si": 0.15, "share_of_its_oxygens_on_Hf": 0.7}, "Zr": {"effective_coordination_number": 4.3, "oxygen_bond_angstrom": 2.015, "share_of_its_oxygens_on_Si": 0.12, "share_of_its_oxygens_on_Hf": 0.5}}, "Si_O_Si_bridges": 46, "oxygens_on_one_Si": 4, "O_O_bonds": 0}, "structure_from_the_learned_potentials": {"cell_angstrom": [10.5, 10.5, 29.0], "elements": "O Si O O O O Si O O O Si O O Si O O Si Si Si O O Si O O O Si Si O Si O O O Si O O Si Si O O Si O Si O Si O O O O Si Si O O Si O O Si O O Si O O O O O O O Si O O O Si O O O Hf O O O O O Hf O O Hf O O Hf O O O Hf O O O Hf O O O Hf O Hf O O O O O O O O O O O Hf O O Hf Hf Hf O O Hf O O Hf Hf Hf Hf Hf Hf Hf O O O Hf Hf Hf O O O O O O Hf O O O O Al Al O O O Al Al O O Zr O O O O Al O Al Zr", "tags": "010010001011001101110100101100110100100110001000000100100001011101101111112212221112112212212112212111222112122222112122222121222111111121111212111111111111111111111", "positions_angstrom": [[7.891, 5.193, 6.585], [9.382, 1.76, 10.617], [6.822, 0.282, 8.315], [1.609, 0.13, 8.266], [4.103, 2.71, 10.067], [0.536, 1.276, 6.144], [8.693, 3.921, 7.25], [8.406, 7.182, 8.287], [3.609, 9.012, 12.067], [0.491, 7.145, 8.179], [8.784, 4.631, 10.384], [7.841, 1.71, 10.129], [2.058, 3.404, 5.636], [9.74, 7.282, 9.225], [9.569, 6.093, 10.382], [7.168, 8.935, 10.082], [4.563, 2.6, 8.524], [2.457, 7.95, 11.722], [3.872, 6.069, 13.718], [7.243, 4.724, 10.996], [5.439, 8.671, 8.019], [10.087, 9.336, 11.424], [3.94, 5.146, 5.497], [1.858, 6.798, 5.906], [2.593, 4.755, 10.005], [4.308, 0.776, 6.195], [6.006, 5.76, 11.363], [2.718, 6.718, 12.76], [6.03, 9.64, 9.169], [7.02, 7.79, 6.112], [6.241, 9.474, 12.458], [4.569, 0.799, 12.796], [7.302, 1.797, 8.581], [9.937, 8.734, 9.917], [4.41, 7.724, 5.751], [0.564, 7.515, 6.583], [7.307, 8.567, 11.654], [9.622, 7.086, 5.955], [4.414, 2.258, 5.447], [2.763, 3.294, 10.792], [8.803, 8.752, 12.242], [1.221, 1.483, 9.068], [6.127, 2.892, 8.622], [3.434, 6.524, 6.233], [3.287, 4.852, 14.6], [3.928, 3.719, 7.57], [5.436, 10.142, 5.838], [4.317, 1.161, 7.787], [8.194, 6.815, 6.706], [3.628, 3.622, 5.981], [8.135, 2.38, 7.297], [1.023, 8.737, 11.932], [0.884, 2.815, 6.565], [3.536, 6.479, 7.843], [10.121, 1.444, 9.217], [1.424, 10.497, 6.644], [8.848, 4.271, 8.81], [2.868, 0.084, 5.907], [5.616, 8.594, 6.402], [9.538, 3.339, 11.128], [0.703, 9.109, 6.325], [6.824, 3.592, 16.524], [2.668, 3.416, 12.383], [4.962, 10.241, 10.24], [10.112, 3.799, 6.476], [5.174, 5.482, 12.782], [3.419, 6.093, 9.477], [1.507, 2.741, 8.081], [4.943, 5.94, 10.137], [6.843, 7.056, 11.766], [4.824, 10.037, 11.859], [2.672, 7.36, 10.214], [0.171, 0.647, 16.088], [5.253, 8.581, 17.354], [10.123, 0.686, 22.024], [8.375, 10.07, 21.737], [9.966, 8.677, 19.215], [6.623, 9.748, 23.549], [8.374, 7.346, 21.545], [8.371, 2.096, 21.538], [10.264, 4.969, 18.337], [6.868, 3.361, 19.273], [6.586, 6.136, 16.167], [4.872, 8.6, 23.126], [3.214, 6.24, 19.948], [4.685, 0.547, 18.136], [1.372, 8.602, 23.13], [1.371, 4.824, 21.74], [5.769, 3.1, 13.926], [4.872, 10.071, 21.734], [8.372, 3.347, 23.124], [10.089, 3.512, 19.741], [8.373, 4.821, 21.737], [6.52, 0.888, 15.895], [8.301, 7.537, 19.384], [3.124, 2.055, 23.493], [3.127, 7.306, 23.502], [6.484, 6.157, 19.775], [6.622, 5.935, 22.028], [3.024, 0.927, 19.964], [1.375, 2.299, 19.436], [10.223, 0.964, 19.819], [4.87, 4.823, 21.738], [6.619, 7.307, 23.497], [6.621, 2.055, 23.491], [3.27, 8.8, 19.463], [4.666, 3.689, 18.01], [4.868, 7.348, 21.542], [0.987, 3.081, 15.098], [4.87, 2.097, 21.537], [10.119, 2.054, 23.496], [1.372, 10.072, 21.737], [3.122, 0.686, 22.022], [1.369, 7.35, 21.547], [1.414, 6.301, 18.114], [8.572, 2.128, 19.368], [8.374, 8.6, 23.128], [3.034, 4.881, 18.457], [3.121, 9.748, 23.55], [1.369, 2.099, 21.54], [4.871, 3.347, 23.123], [10.124, 9.746, 23.553], [10.12, 7.304, 23.506], [1.345, 7.813, 19.405], [10.122, 5.937, 22.031], [6.376, 4.875, 18.047], [1.37, 3.35, 23.126], [6.624, 0.684, 22.022], [3.121, 5.938, 22.03], [6.54, 10.087, 18.026], [1.485, 9.356, 17.965], [10.085, 6.272, 19.929], [6.655, 0.916, 19.794], [8.736, 6.813, 16.019], [4.864, 7.598, 19.407], [4.856, 2.182, 19.412], [6.621, 4.496, 23.551], [6.583, 8.753, 19.614], [8.04, 8.574, 17.479], [3.074, 3.448, 19.87], [4.586, 6.2, 17.771], [10.122, 4.495, 23.553], [10.052, 9.682, 17.257], [3.12, 4.496, 23.553], [9.262, 3.039, 17.354], [8.386, 5.951, 18.01], [8.311, 5.91, 14.294], [1.598, 1.638, 16.067], [9.946, 3.608, 15.727], [10.045, 8.258, 15.915], [4.425, 7.164, 14.772], [10.058, 5.287, 16.231], [2.478, 3.396, 14.115], [2.962, 10.36, 18.492], [8.276, 0.778, 17.708], [9.891, 0.483, 11.537], [7.003, 4.485, 14.69], [1.411, 3.782, 17.917], [8.531, 2.992, 14.864], [3.129, 1.923, 15.062], [1.764, 2.002, 10.486], [7.858, 2.074, 16.369], [2.157, 1.352, 17.718], [5.141, 7.173, 16.327], [5.074, 1.476, 14.571]]}, "structure_after_r2SCAN": {"cell_angstrom": [10.5, 10.5, 29.0], "elements": "O Si O O O O Si O O O Si O O Si O O Si Si Si O O Si O O O Si Si O Si O O O Si O O Si Si O O Si O Si O Si O O O O Si Si O O Si O O Si O O Si O O O O O O O Si O O O Si O O O Hf O O O O O Hf O O Hf O O Hf O O O Hf O O O Hf O O O Hf O Hf O O O O O O O O O O O Hf O O Hf Hf Hf O O Hf O O Hf Hf Hf Hf Hf Hf Hf O O O Hf Hf Hf O O O O O O Hf O O O O Al Al O O O Al Al O O Zr O O O O Al O Al Zr", "tags": "010010001011001101110100101100110100100110001000000100100001011101101111112212221112112212212112212111222112122222112122222121222111111121111212111111111111111111111", "positions_angstrom": [[7.891, 5.193, 6.585], [9.375, 1.764, 10.626], [6.822, 0.282, 8.315], [1.609, 0.13, 8.266], [4.108, 2.709, 10.051], [0.536, 1.276, 6.144], [8.693, 3.921, 7.25], [8.406, 7.182, 8.287], [3.58, 8.923, 11.992], [0.491, 7.145, 8.179], [8.805, 4.64, 10.377], [7.839, 1.723, 10.128], [2.058, 3.404, 5.636], [9.74, 7.282, 9.225], [9.594, 6.093, 10.375], [7.204, 9.02, 10.081], [4.563, 2.6, 8.524], [2.39, 7.909, 11.656], [3.906, 6.162, 13.556], [7.251, 4.753, 10.972], [5.439, 8.671, 8.019], [10.056, 9.335, 11.435], [3.94, 5.146, 5.497], [1.858, 6.798, 5.906], [2.547, 4.75, 9.868], [4.308, 0.776, 6.195], [5.998, 5.794, 11.24], [2.658, 6.621, 12.618], [6.03, 9.64, 9.169], [7.02, 7.79, 6.112], [6.178, 9.492, 12.446], [4.406, 0.78, 12.662], [7.302, 1.797, 8.581], [9.905, 8.729, 9.93], [4.41, 7.724, 5.751], [0.564, 7.515, 6.583], [7.272, 8.616, 11.636], [9.622, 7.086, 5.955], [4.414, 2.258, 5.447], [2.767, 3.336, 10.701], [8.756, 8.777, 12.26], [1.221, 1.483, 9.068], [6.127, 2.892, 8.622], [3.434, 6.524, 6.233], [3.457, 4.986, 14.565], [3.928, 3.719, 7.57], [5.436, 10.142, 5.838], [4.317, 1.161, 7.787], [8.194, 6.815, 6.706], [3.628, 3.622, 5.981], [8.135, 2.38, 7.297], [0.983, 8.707, 11.925], [0.884, 2.815, 6.565], [3.536, 6.479, 7.843], [10.124, 1.446, 9.229], [1.424, 10.497, 6.644], [8.848, 4.271, 8.81], [2.868, 0.084, 5.907], [5.616, 8.594, 6.402], [9.536, 3.346, 11.128], [0.703, 9.109, 6.325], [7.002, 3.718, 15.947], [2.8, 3.616, 12.25], [4.918, 10.197, 10.199], [10.112, 3.799, 6.476], [5.218, 5.504, 12.678], [3.372, 6.098, 9.43], [1.507, 2.741, 8.081], [4.904, 5.938, 10.062], [6.793, 7.11, 11.637], [4.746, 9.995, 11.808], [2.597, 7.357, 10.138], [0.271, 0.717, 15.43], [5.464, 8.773, 16.81], [10.31, 0.904, 21.412], [8.563, 10.288, 21.126], [10.166, 8.856, 18.603], [6.811, 9.966, 22.937], [8.562, 7.564, 20.933], [8.558, 2.314, 20.926], [10.459, 5.167, 17.713], [7.06, 3.563, 18.687], [6.73, 6.286, 15.527], [5.06, 8.818, 22.514], [3.376, 6.451, 19.327], [4.817, 0.761, 17.457], [1.559, 8.82, 22.518], [1.559, 5.041, 21.128], [5.902, 3.043, 13.446], [5.06, 10.289, 21.123], [8.559, 3.565, 22.512], [10.258, 3.723, 19.122], [8.561, 5.039, 21.126], [6.756, 0.969, 15.436], [8.489, 7.733, 18.773], [3.311, 2.273, 22.882], [3.315, 7.524, 22.89], [6.692, 6.357, 19.168], [6.81, 6.153, 21.417], [3.236, 1.132, 19.353], [1.536, 2.513, 18.857], [10.404, 1.175, 19.25], [5.058, 5.041, 21.127], [6.807, 7.525, 22.885], [6.809, 2.273, 22.88], [3.46, 9.008, 18.874], [4.859, 3.864, 17.4], [5.056, 7.565, 20.93], [1.086, 3.192, 14.629], [5.058, 2.314, 20.926], [10.306, 2.272, 22.885], [1.559, 10.29, 21.125], [3.31, 0.904, 21.411], [1.557, 7.567, 20.936], [1.602, 6.483, 17.481], [8.761, 2.331, 18.776], [8.561, 8.817, 22.516], [3.223, 5.07, 17.829], [3.309, 9.966, 22.938], [1.556, 2.317, 20.928], [5.058, 3.565, 22.512], [10.312, 9.964, 22.941], [10.307, 7.522, 22.894], [1.556, 7.975, 18.787], [10.309, 6.155, 21.42], [6.573, 5.049, 17.462], [1.558, 3.568, 22.514], [6.812, 0.902, 21.41], [3.309, 6.156, 21.419], [6.732, 10.302, 17.436], [1.69, 9.466, 17.312], [10.271, 6.464, 19.305], [6.796, 1.116, 19.17], [8.889, 6.926, 15.368], [5.065, 7.812, 18.828], [5.013, 2.37, 18.799], [6.809, 4.714, 22.94], [6.79, 8.95, 19.039], [8.222, 8.765, 16.873], [3.265, 3.654, 19.253], [4.817, 6.385, 17.225], [10.309, 4.713, 22.942], [10.221, 9.769, 16.632], [3.308, 4.714, 22.942], [9.437, 3.211, 16.748], [8.565, 6.139, 17.372], [8.482, 5.896, 13.697], [1.643, 1.74, 15.567], [10.045, 3.791, 15.113], [10.213, 8.347, 15.285], [4.44, 7.424, 14.378], [10.244, 5.454, 15.612], [2.661, 3.569, 13.946], [3.113, 10.533, 17.898], [8.508, 0.945, 17.169], [9.872, 0.479, 11.539], [7.096, 4.543, 14.097], [1.598, 3.966, 17.326], [8.67, 3.079, 14.273], [3.267, 2.099, 14.807], [1.767, 2.032, 10.481], [8.079, 2.201, 15.805], [2.172, 1.462, 17.206], [5.347, 7.367, 15.813], [5.17, 1.551, 14.303]]}, "run_times": ["melt and quench of 2 cells with the learned potential PET-MAD, 64 runs (165 atoms): 2,112 to 6,407 s each on 4 vCPUs (AMD EPYC, Intel Xeon).", "r²SCAN relaxation, 128 runs (165 atoms): 99 to 1,020 s each on 16 vCPUs (AMD EPYC, Intel Xeon).", "HSE06 single point, 3 runs (165 atoms): 383 to 416 s each on 16 vCPUs (AMD EPYC)."]}